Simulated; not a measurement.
{"formula": "Sr2GaNbO6", "space_group": "I4/m", "property": "point defect", "of": {"defect": "Pr on Sr's site"}, "method": {"name": "HSE06 supercell at one k-point, with the atoms held where r²SCAN left them after a search in PBEsol, and corrected for its size, with the 4f electrons of Pr held in the core, as many as Pr³⁺ has", "program": "VASP 6.6.1, with our DFT code for the band gap and the permittivities, and pydefect 0.10.1 for the correction", "known_error": "This sort of defect wasn't checked systematically, but donors' levels deeper than 0.1 eV were 0.3 eV from measured ones on average, and anion vacancies' 0.5 eV; any level at which the 4f shell of Pr gains or loses an electron is missing, and so is any charge that needs one."}, "notes": ["Charges from +1 to −1 were calculated, in a supercell of 60 atoms whose images lie 9.6 Å apart. There, at one mean-value k-point, away from Γ, VASP relaxed ten defect structures with PBEsol, and then, with r²SCAN, the best at each charge that the defect held. A relaxation stops, often at its first step in the second functional, once it is predicted to gain under 4 meV more in the first or 8 meV in the second, and that gain is counted. One that runs out of steps may have up to 50 meV left. The size correction (after Kumagai and Oba) uses a static permittivity of 28 to 31 by axis.", "Only the nearest neighbours are listed, so longer bonds may be left out.", "In such a compound of Nb, HSE06's gap may be too wide as well as too narrow, and the levels' depths err with it.", "The remaining notes are on the crystal's structure and ground state.", "In a wide-gap oxide of Ti, V, Nb, Ta, Mo or W, the gap in r²SCAN is typically 0 to 15% below the measured edge of absorption, by our tests."], "caution": "Some of these results are doubtful; see the notes after them.", "structure": {"cell": {"a": 5.562, "c": 7.929}, "sites": [["Sr", "4d", 0, 0.5, 0.25], ["Ga", "2a", 0, 0, 0], ["Nb", "2b", 0, 0, 0.5], ["O", "4e", 0, 0, 0.2501], ["O", "8h", 0.2218, 0.2779, 0]], "relaxed_in": "r²SCAN", "starting_structure": "a calculated one from the Materials Cloud three-dimensional crystals database, as copied in the data set Massive Atomic Diversity"}, "values": {"host_band_gap_eV": 4.96, "stable_charges": [1, 0], "further_charges_may_be_stable": true, "transition_levels": [{"charges": "+1/0", "above_valence_band_eV": 4.31, "below_conduction_band_eV": 0.64}]}, "ground_state": {"method": "r²SCAN", "program": "our DFT code", "energy_above_hull_meV_per_atom": 0, "magnetic_order": "none"}, "notes_on_the_results": {"notes": ["VASP then ran HSE06 on three of the defect's structures and on the perfect cell, with the atoms held. Those are the states that were stable in r²SCAN or might become so, and the hybrid hasn't tested any other charge. The valence-band top is the perfect cell's highest level, moved by r²SCAN's step from its k-point to the true top, and the gap of 5.0 eV is HSE06's by our DFT code.", "As the Fermi level rises through the gap, the defect's charge goes from +1 to 0. (+1/0) lies 4.31 eV above the valence-band top and 0.64 eV below the conduction-band bottom. No negative state was found to be stable in the gap (but no starting structure put a second electron into the first one's distortion).", "Counting from the valence-band top, the study from r²SCAN's energies, in the same gap, has (+1/0) at 4.22 eV. That study's energy at a charge of 0 isn't plain r²SCAN's, whose self-interaction tends to spread a carrier. The trapped electron's energy is taken from its orbital, as calculated in the same structure without that carrier.", "At a charge of +1, it has 12 O at 2.50 to 3.00 Å, where Sr had 12 O at 2.64 to 2.95 Å. At a charge of 0, with one unpaired electron and 82% of the atoms' spin on one Nb, it has 12 O at 2.45 to 3.01 Å, where Sr had 12 O at 2.64 to 2.95 Å.", "With self-interaction taken out, the study in r²SCAN traps an electron 0.74 eV from the conduction-band bottom, at a charge of 0. Methods can differ by half an eV or more on such a carrier, even on one structure.", "The 4f electrons of Pr are held in the core, so any band edge, level or trapping that they would bring is left out. At a charge of −1 the extra electrons spread widely from each of the search's usual starting structures that settled in PBEsol, whose conduction band lies too low. A DX centre isn't ruled out."]}, "run_times": {"this_property": ["Our DFT code, r²SCAN single point (10 atoms, 4×4×4 k-mesh): 7 s on 4 vCPUs (AMD EPYC).", "Our DFT code, HSE06 single point with band energies (10 atoms, 4×4×4 k-mesh, bands at 4 k-points): 27 s on 16 vCPUs (AMD EPYC).", "Our DFT code, r²SCAN single point with band energies (10 atoms, 6×6×6 k-mesh, bands at 4 k-points): 10 s on 4 vCPUs (AMD EPYC).", "Our DFT code, r²SCAN DFPT Γ-point phonons, permittivity and Born charges with their ground state (10 atoms, 4×4×4 k-mesh, further k-points of its own for the field's response): 14 s on 16 vCPUs (AMD EPYC).", "pydefect, finite-size charge corrections, 17 runs: 2 to 3 s each on 4 vCPUs (AMD EPYC), summing to 37 s.", "Its runs, timed or not, include those on the perfect crystal, and the semilocal search for the defect's structures."]}}